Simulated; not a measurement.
{"material": "amorphous Sc₀.₈Ho₀.₂O₁.₀₉N₀.₂₇ on monolayer WSe₂", "family": "amorphous insulators on monolayer channels", "design": {"channel": "WSe2", "host": "Sc", "guest": "Ho", "share": 0.2, "nitrogen": 0.2}, "what": "one periodic stack of amorphous Sc₀.₈Ho₀.₂O₁.₀₉N₀.₂₇ and monolayer WSe₂, with two interfaces", "formula": "Ho11Sc43W12H8N16O61Se24", "method": "A stack is periodic, with one perfect trigonal prismatic sheet of 12 formula units between the two faces of a film of the insulator. The film was melted and quenched alone by the learned potential PET-MAD, with every mass set to 25 u, and four hydrogens on each face, which extra anions balance (two H₂O in an oxide). Restraints kept it within 21 Å, the anions apart, and each hydrogen on an anion near its face. That potential, with D3's dispersion, laid the sheet on the film and set the stack's height. Then r²SCAN+rVV10 relaxed its atoms for up to about eight steps at Γ, and r²SCAN at one other k-point lined up the sheet and the film's middle by the potentials at their atoms. The insulator's edges are medians over 6 cells of the glass alone, which PET-MAD quenched and r²SCAN relaxed. They are from PBE0 with 1/ε∞ of exact exchange, in one snapshot of PET-MAD's zero-point and 300 K vibrations. The sheet is cut from the 2H crystal, as r²SCAN+rVV10 relaxes that. Its edges are the free sheet's in HSE06, each moved as spin–orbit coupling moves r²SCAN's. The code is our DFT code, but for the crystal, the spin–orbit shifts and the glass's ε∞, which are VASP's.", "check_against_measurements": {"summary": "This method failed its check, against 20 barriers for holes by photoemission on MoS₂ and WS₂ of one or more layers. A change of insulator was 1.31 eV off (root mean square), where 0.5 was allowed and predicting no change gives 1.28. The values were 1.0 eV off, and the worst, one each of TiO₂ and ZnO, 2.5 eV. Three changes of channel on silica were 0.95 eV off, against 0.57. Six conduction edges by internal photoemission were from 0.4 eV too low to 1.4 eV too high. These figures are from before hydrogen was tethered to the anions in the melt. The channel's gap, which the barrier for electrons subtracts, is unchecked, as are the density, the permittivity and the bonds.", "properties": {}}, "known_limit": "Where our DFT code holds a lanthanide's 4f shell in the core, it uses pslibrary's PAW files with an added f projector. That projector was set by agreement with VASP, so a repeat in VASP isn't wholly independent.", "caveats": ["The barriers rest on the dipoles of the film's faces, which the potential and the assumed amount of hydrogen set, and the standard errors leave that out. The potential feels no long-range field, and nothing keeps a film unpolarised. So a stack's barriers are for the film's middle, between faces whose own can differ by 2 eV. An insulator that is grown on a sheet may meet it quite differently, and its screening of the sheet's gap isn't included.", "A stack has a gap if r²SCAN gives it over 0.3 eV at its one k-point. The others are averaged in, and the mean is unsound if they are the majority.", "The learned potential treated Ho as Y. DFT has Ho with its 4f shell in the core, so the edges leave out any 4f levels.", "By our own rule, a cell is partly crystallised if its cations' strongest Bragg peak is over half a perfect crystal's. Glassy ones have 0.15 to 0.4 of it, and some lie between.", "The hybrid's gaps of these glasses can miss those of real films by about 2 eV either way. Silica's is 9.9 eV against a measured 8.9 (Afanas'ev and Stesmans, 2000).", "The quick quench leaves defects in some films, such as molecules of water, or silicon with under four anions."], "this_stack": {"electron_barrier_ev": 2.817, "hole_barrier_ev": -0.133, "r2scan_gap_at_one_k_point_ev": 0.642}, "mean_of_all_stacks": {"electron_barrier_ev": 2.282, "hole_barrier_ev": 0.401, "percent_with_a_gap": 100.0}, "partly_crystallised": false, "strongest_bragg_peak_of_the_cations": 0.226, "closest_pair_across_without_hydrogen": {"atoms": "Se–O", "angstrom": 2.97}, "hydrogens_on_no_anion": 0, "oxygens_with_two_or_more_hydrogens": 0, "quench_ps": 13.8, "structure_from_learned_potential": {"lattice_angstrom": [[11.424, 0.0, 0.0], [-5.712, 9.894, 0.0], [0.0, 0.0, 24.2]], "sites_fractional": [["W", 0.1739, 0.6671, 0.0674], ["Se", 0.8447, 0.338, 0.9969], ["Se", 0.8441, 0.337, 0.1363], ["W", 0.3439, 0.0048, 0.0674], ["Se", 0.0105, 0.6696, 0.9984], ["Se", 0.0091, 0.6688, 0.1368], ["W", 0.1768, 0.1689, 0.0678], ["Se", 0.8453, 0.8361, 0.9978], ["Se", 0.8442, 0.8363, 0.1359], ["W", 0.3444, 0.5048, 0.067], ["Se", 0.0128, 0.1713, 0.9984], ["Se", 0.0108, 0.1702, 0.1361], ["W", 0.5126, 0.8379, 0.0663], ["Se", 0.1777, 0.503, 0.9983], ["Se", 0.1768, 0.5027, 0.1362], ["W", 0.5125, 0.3364, 0.0674], ["Se", 0.1772, 0.003, 0.999], ["Se", 0.1766, 0.0021, 0.1367], ["W", 0.6788, 0.67, 0.0666], ["Se", 0.3444, 0.3362, 0.9992], ["Se", 0.345, 0.3375, 0.1351], ["W", 0.847, 0.0033, 0.0662], ["Se", 0.5112, 0.6703, 0.9977], ["Se", 0.5136, 0.6729, 0.1343], ["W", 0.6789, 0.1723, 0.0665], ["Se", 0.3422, 0.8355, 0.9998], ["Se", 0.3416, 0.8353, 0.1344], ["W", 0.8441, 0.5031, 0.0671], ["Se", 0.51, 0.1691, 0.9981], ["Se", 0.5123, 0.1697, 0.1362], ["W", 0.0104, 0.8357, 0.0676], ["Se", 0.6774, 0.5023, 0.9978], ["Se", 0.6783, 0.5041, 0.1361], ["W", 0.0103, 0.3371, 0.0671], ["Se", 0.679, 0.0046, 0.9978], ["Se", 0.6826, 0.0061, 0.1334], ["Sc", 0.4695, 0.9153, 0.7022], ["N", 0.2491, 0.9667, 0.4603], ["O", 0.0196, 0.5195, 0.4884], ["Sc", 0.815, 0.6709, 0.4089], ["O", 0.4582, 0.7228, 0.3303], ["O", 0.4438, 0.9427, 0.5369], ["O", 0.5136, 0.1996, 0.5217], ["O", 0.9388, 0.7035, 0.8144], ["Ho", 0.5785, 0.5816, 0.5349], ["Ho", 0.4445, 0.7371, 0.4224], ["N", 0.1344, 0.1772, 0.4021], ["O", 0.2639, 0.3225, 0.6226], ["Ho", 0.1199, 0.7281, 0.7586], ["Sc", 0.8749, 0.9518, 0.548], ["N", 0.7872, 0.0144, 0.3383], ["O", 0.6769, 0.8291, 0.8153], ["O", 0.8666, 0.8213, 0.4833], ["Sc", 0.1839, 0.7634, 0.4738], ["Sc", 0.3237, 0.3528, 0.4096], ["N", 0.4842, 0.6321, 0.6126], ["Sc", 0.0729, 0.972, 0.4517], ["Sc", 0.9729, 0.3962, 0.5744], ["Sc", 0.0021, 0.1931, 0.4653], ["O", 0.5471, 0.9711, 0.4222], ["Sc", 0.6609, 0.2371, 0.733], ["O", 0.5765, 0.7547, 0.4919], ["O", 0.6032, 0.4446, 0.603], ["O", 0.6683, 0.937, 0.5829], ["O", 0.9145, 0.0025, 0.6337], ["O", 0.9206, 0.5457, 0.598], ["O", 0.758, 0.2951, 0.2992], ["N", 0.5772, 0.1105, 0.6649], ["Sc", 0.3814, 0.9942, 0.3991], ["N", 0.928, 0.9757, 0.765], ["Sc", 0.2629, 0.5078, 0.7827], ["N", 0.8181, 0.0425, 0.4835], ["O", 0.2695, 0.7705, 0.397], ["O", 0.3791, 0.5367, 0.247], ["O", 0.3412, 0.1624, 0.2647], ["Sc", 0.1862, 0.5018, 0.483], ["O", 0.7288, 0.7075, 0.7022], ["N", 0.3172, 0.9372, 0.7433], ["Sc", 0.4209, 0.056, 0.81], ["Sc", 0.8246, 0.5058, 0.3056], ["O", 0.4306, 0.6114, 0.8302], ["N", 0.0814, 0.0774, 0.5214], ["O", 0.6493, 0.6881, 0.3896], ["Sc", 0.9975, 0.1901, 0.3392], ["O", 0.6382, 0.4575, 0.2804], ["N", 0.1015, 0.3329, 0.5257], ["Sc", 0.3285, 0.0963, 0.6933], ["Sc", 0.0984, 0.7456, 0.3484], ["O", 0.5011, 0.0792, 0.3258], ["Ho", 0.556, 0.5868, 0.3089], ["O", 0.0147, 0.5376, 0.3467], ["O", 0.9209, 0.8915, 0.3879], ["Sc", 0.5638, 0.242, 0.6073], ["O", 0.1294, 0.8001, 0.5515], ["O", 0.811, 0.1849, 0.7324], ["Ho", 0.2289, 0.5729, 0.3169], ["O", 0.2303, 0.6667, 0.8281], ["O", 0.6663, 0.925, 0.6923], ["O", 0.0998, 0.2821, 0.7318], ["O", 0.5246, 0.946, 0.2383], ["O", 0.7232, 0.269, 0.4468], ["Sc", 0.3057, 0.6039, 0.6632], ["O", 0.2774, 0.5094, 0.4082], ["O", 0.1528, 0.544, 0.6053], ["N", 0.1128, 0.3487, 0.2825], ["O", 0.0047, 0.7121, 0.4336], ["N", 0.1543, 0.5572, 0.7244], ["O", 0.3141, 0.6903, 0.5002], ["N", 0.3725, 0.3644, 0.3269], ["O", 0.5664, 0.999, 0.7835], ["N", 0.8292, 0.4393, 0.7338], ["Sc", 0.275, 0.3277, 0.2543], ["O", 0.2096, 0.7429, 0.2816], ["Sc", 0.4612, 0.7876, 0.5625], ["Sc", 0.4518, 0.4293, 0.6543], ["O", 0.0174, 0.9971, 0.8684], ["O", 0.3508, 0.1192, 0.61], ["N", 0.0196, 0.7538, 0.6806], ["Sc", 0.5715, 0.6537, 0.7666], ["Sc", 0.6746, 0.7897, 0.6391], ["O", 0.9564, 0.2781, 0.6402], ["Sc", 0.9785, 0.373, 0.7148], ["O", 0.942, 0.2828, 0.3993], ["Sc", 0.0815, 0.1983, 0.657], ["Sc", 0.7585, 0.8854, 0.4319], ["Sc", 0.118, 0.1439, 0.7821], ["Sc", 0.2125, 0.1158, 0.3351], ["O", 0.2235, 0.9511, 0.3404], ["Sc", 0.2357, 0.2672, 0.5424], ["Ho", 0.7836, 0.4881, 0.8158], ["O", 0.7178, 0.535, 0.4828], ["Sc", 0.1247, 0.7037, 0.6222], ["O", 0.185, 0.3282, 0.8303], ["O", 0.4096, 0.9273, 0.8715], ["Sc", 0.8813, 0.8871, 0.3084], ["O", 0.3453, 0.7876, 0.6366], ["Ho", 0.3422, 0.9593, 0.2631], ["O", 0.4507, 0.2324, 0.3979], ["Sc", 0.5876, 0.3319, 0.4607], ["O", 0.5862, 0.2625, 0.8077], ["O", 0.6988, 0.7829, 0.2682], ["N", 0.5008, 0.2985, 0.6994], ["Sc", 0.4667, 0.345, 0.7752], ["Sc", 0.9086, 0.4407, 0.4189], ["Sc", 0.3223, 0.0174, 0.5398], ["Sc", 0.4591, 0.7979, 0.8215], ["O", 0.7535, 0.2387, 0.5763], ["Ho", 0.7058, 0.1429, 0.3726], ["Sc", 0.9634, 0.9006, 0.6922], ["Ho", 0.6508, 0.0872, 0.5106], ["Ho", 0.8061, 0.5712, 0.6682], ["O", 0.9071, 0.7093, 0.3188], ["Ho", 0.9027, 0.6679, 0.5316], ["O", 0.4345, 0.7304, 0.74], ["O", 0.1442, 0.0802, 0.6981], ["Sc", 0.7485, 0.1044, 0.6411], ["O", 0.3085, 0.1597, 0.7916], ["O", 0.404, 0.4781, 0.7311], ["Sc", 0.8731, 0.8418, 0.8254], ["O", 0.6298, 0.53, 0.8006], ["O", 0.4056, 0.3915, 0.4898], ["Sc", 0.6138, 0.8836, 0.2946], ["Sc", 0.7517, 0.9993, 0.7635], ["Sc", 0.5079, 0.2764, 0.3148], ["O", 0.0504, 0.0666, 0.2909], ["O", 0.7602, 0.4748, 0.3823], ["O", 0.7831, 0.7365, 0.5837], ["H", 0.0504, 0.343, 0.2507], ["H", 0.401, 0.586, 0.2125], ["H", 0.7401, 0.2489, 0.2643], ["H", 0.5229, 0.9099, 0.2021], ["H", 0.362, 0.9021, 0.9063], ["H", 0.0473, 0.9936, 0.9051], ["H", 0.218, 0.3373, 0.8675], ["H", 0.2143, 0.6622, 0.8672]]}, "structure_after_r2scan": {"lattice_angstrom": [[11.424, 0.0, 0.0], [-5.712, 9.894, 0.0], [0.0, 0.0, 24.2]], "sites_fractional": [["W", 0.1707, 0.6249, 0.0482], ["Se", 0.8401, 0.2944, 0.9789], ["Se", 0.8392, 0.2943, 0.1168], ["W", 0.3405, 0.9615, 0.0478], ["Se", 0.0061, 0.6268, 0.9784], ["Se", 0.0052, 0.6275, 0.117], ["W", 0.1727, 0.1281, 0.0478], ["Se", 0.8405, 0.7947, 0.9777], ["Se", 0.8401, 0.7947, 0.1161], ["W", 0.3406, 0.4624, 0.0475], ["Se", 0.0074, 0.13, 0.9786], ["Se", 0.0061, 0.127, 0.117], ["W", 0.5083, 0.7946, 0.0472], ["Se", 0.1728, 0.4605, 0.9786], ["Se", 0.1735, 0.4605, 0.1174], ["W", 0.5068, 0.2943, 0.0478], ["Se", 0.174, 0.9615, 0.9789], ["Se", 0.1731, 0.9609, 0.1167], ["W", 0.6736, 0.6278, 0.0469], ["Se", 0.34, 0.2949, 0.9787], ["Se", 0.3396, 0.295, 0.1168], ["W", 0.8409, 0.9618, 0.0468], ["Se", 0.507, 0.6278, 0.9776], ["Se", 0.5088, 0.6296, 0.1158], ["W", 0.6726, 0.1272, 0.0476], ["Se", 0.3384, 0.7908, 0.9802], ["Se", 0.3384, 0.7924, 0.1159], ["W", 0.8392, 0.4613, 0.0478], ["Se", 0.5065, 0.1278, 0.9786], ["Se", 0.5067, 0.1277, 0.1171], ["W", 0.0066, 0.794, 0.0474], ["Se", 0.6729, 0.4603, 0.978], ["Se", 0.6729, 0.4618, 0.1168], ["W", 0.007, 0.2944, 0.0482], ["Se", 0.6734, 0.9616, 0.9777], ["Se", 0.6755, 0.9615, 0.116], ["Sc", 0.4559, 0.9205, 0.7066], ["N", 0.2558, 0.973, 0.4607], ["O", 0.0466, 0.5353, 0.4939], ["Sc", 0.8175, 0.6812, 0.4161], ["O", 0.4551, 0.7199, 0.3319], ["O", 0.4536, 0.9716, 0.5455], ["O", 0.5205, 0.2234, 0.52], ["O", 0.9317, 0.7175, 0.8152], ["Ho", 0.5744, 0.5882, 0.5411], ["Ho", 0.4477, 0.7366, 0.4281], ["N", 0.1417, 0.1872, 0.4072], ["O", 0.2693, 0.37, 0.6357], ["Ho", 0.1085, 0.7434, 0.7588], ["Sc", 0.8871, 0.974, 0.5562], ["N", 0.798, 0.0366, 0.3361], ["O", 0.6865, 0.8386, 0.818], ["O", 0.8689, 0.8334, 0.492], ["Sc", 0.1856, 0.7622, 0.4791], ["Sc", 0.3132, 0.3747, 0.4194], ["N", 0.4841, 0.6506, 0.6139], ["Sc", 0.0747, 0.9776, 0.4564], ["Sc", 0.961, 0.4001, 0.5788], ["Sc", 0.0108, 0.2058, 0.4714], ["O", 0.5628, 0.9722, 0.4313], ["Sc", 0.6468, 0.2569, 0.7361], ["O", 0.5844, 0.765, 0.498], ["O", 0.6065, 0.4607, 0.6089], ["O", 0.6767, 0.9576, 0.5885], ["O", 0.9426, 0.047, 0.6369], ["O", 0.9226, 0.5583, 0.603], ["O", 0.7368, 0.296, 0.3084], ["N", 0.5551, 0.1196, 0.667], ["Sc", 0.3954, 0.9924, 0.4036], ["N", 0.9264, 0.9932, 0.7624], ["Sc", 0.2459, 0.513, 0.7839], ["N", 0.8266, 0.056, 0.4894], ["O", 0.2723, 0.7711, 0.4003], ["O", 0.4258, 0.5171, 0.2382], ["O", 0.3644, 0.1718, 0.2707], ["Sc", 0.2122, 0.5154, 0.5174], ["O", 0.656, 0.654, 0.7029], ["N", 0.3067, 0.951, 0.7452], ["Sc", 0.4091, 0.0686, 0.8125], ["Sc", 0.8346, 0.5182, 0.316], ["O", 0.4118, 0.6268, 0.8392], ["N", 0.0938, 0.085, 0.5251], ["O", 0.6442, 0.6914, 0.3977], ["Sc", 0.0088, 0.2031, 0.3429], ["O", 0.6543, 0.4783, 0.2883], ["N", 0.0839, 0.3233, 0.5391], ["Sc", 0.3407, 0.1181, 0.6883], ["Sc", 0.1043, 0.762, 0.3546], ["O", 0.5154, 0.0197, 0.3251], ["Ho", 0.568, 0.6048, 0.314], ["O", 0.0198, 0.5498, 0.3524], ["O", 0.9147, 0.8983, 0.3949], ["Sc", 0.5666, 0.2629, 0.6038], ["O", 0.1344, 0.8115, 0.5554], ["O", 0.7907, 0.1933, 0.7348], ["Ho", 0.2271, 0.5863, 0.3304], ["O", 0.1978, 0.6618, 0.8283], ["O", 0.6565, 0.9334, 0.6967], ["O", 0.0873, 0.3103, 0.7461], ["O", 0.5101, 0.9192, 0.2271], ["O", 0.756, 0.2841, 0.4586], ["Sc", 0.2976, 0.604, 0.661], ["O", 0.2706, 0.5218, 0.4163], ["O", 0.1641, 0.5587, 0.5964], ["N", 0.1407, 0.3721, 0.289], ["O", 0.0068, 0.7233, 0.4411], ["N", 0.1414, 0.577, 0.7176], ["O", 0.3314, 0.7163, 0.5044], ["N", 0.3881, 0.366, 0.3402], ["O", 0.5508, 0.9984, 0.79], ["N", 0.816, 0.457, 0.7378], ["Sc", 0.295, 0.3325, 0.2656], ["O", 0.208, 0.7485, 0.2863], ["Sc", 0.4683, 0.8113, 0.5683], ["Sc", 0.4706, 0.463, 0.6678], ["O", 0.0337, 0.026, 0.8633], ["O", 0.3435, 0.1622, 0.604], ["N", 0.016, 0.7747, 0.6817], ["Sc", 0.5557, 0.6589, 0.7787], ["Sc", 0.6662, 0.7936, 0.6465], ["O", 0.9505, 0.3027, 0.6491], ["Sc", 0.9617, 0.3917, 0.7221], ["O", 0.9498, 0.2898, 0.4017], ["Sc", 0.0877, 0.2399, 0.6695], ["Sc", 0.754, 0.8898, 0.4437], ["Sc", 0.1178, 0.1625, 0.7916], ["Sc", 0.2278, 0.1264, 0.344], ["O", 0.2426, 0.9626, 0.3441], ["Sc", 0.2366, 0.267, 0.5592], ["Ho", 0.7737, 0.5042, 0.8196], ["O", 0.721, 0.5485, 0.4904], ["Sc", 0.1242, 0.7117, 0.6275], ["O", 0.1879, 0.3481, 0.8401], ["O", 0.3687, 0.9273, 0.8726], ["Sc", 0.8816, 0.907, 0.3149], ["O", 0.3424, 0.7964, 0.6391], ["Ho", 0.3528, 0.9576, 0.2688], ["O", 0.5117, 0.2129, 0.395], ["Sc", 0.6247, 0.3474, 0.4589], ["O", 0.5824, 0.2749, 0.8127], ["O", 0.7017, 0.7978, 0.2752], ["N", 0.4906, 0.3096, 0.7089], ["Sc", 0.4532, 0.3524, 0.7868], ["Sc", 0.9343, 0.4522, 0.4266], ["Sc", 0.3227, 0.0335, 0.5397], ["Sc", 0.4223, 0.8005, 0.8235], ["O", 0.7472, 0.2522, 0.5827], ["Ho", 0.7123, 0.1496, 0.3807], ["Sc", 0.9966, 0.9477, 0.6917], ["Ho", 0.6608, 0.098, 0.5172], ["Ho", 0.8051, 0.5922, 0.6706], ["O", 0.9102, 0.7183, 0.3281], ["Ho", 0.9065, 0.6881, 0.5393], ["O", 0.417, 0.7329, 0.7453], ["O", 0.1658, 0.1248, 0.707], ["Sc", 0.7379, 0.119, 0.649], ["O", 0.3012, 0.1722, 0.8118], ["O", 0.3891, 0.4809, 0.7435], ["Sc", 0.8769, 0.8618, 0.824], ["O", 0.6113, 0.5349, 0.8149], ["O", 0.3729, 0.4211, 0.504], ["Sc", 0.6057, 0.8993, 0.2976], ["Sc", 0.7387, 0.0088, 0.7684], ["Sc", 0.5296, 0.2942, 0.3182], ["O", 0.0681, 0.0806, 0.2979], ["O", 0.7704, 0.4808, 0.393], ["O", 0.7915, 0.7553, 0.5954], ["H", 0.0834, 0.3678, 0.2553], ["H", 0.4135, 0.5741, 0.2126], ["H", 0.7406, 0.2499, 0.2757], ["H", 0.4953, 0.8581, 0.1972], ["H", 0.2866, 0.8818, 0.8934], ["H", 0.1064, 0.0278, 0.8841], ["H", 0.244, 0.3711, 0.8725], ["H", 0.1792, 0.6416, 0.8671]]}, "definitions": "The barrier for holes is the channel's valence edge less the insulator's, and that for electrons is the insulator's conduction edge less the channel's. By our own rule, the glass's valence edge passes over one filled level for every 20 anions, which in oxides usually puts it 0.2 to 0.7 eV under the highest, and with nitrogen can put it further. Its conduction edge passes over up to as many empty levels that are spread over fewer than ten atoms.", "run_times": ["r²SCAN and HSE06 on the channel in our DFT code, 2 runs (3 to 12 atoms): 24 to 45 s each on 16 vCPUs (AMD EPYC, Intel Xeon).", "melt, quench and vibrations of the glass with PET-MAD, 6 runs (106 atoms): 2,029 to 2,406 s each on 4 vCPUs (AMD EPYC).", "r²SCAN relaxation of the glass in our DFT code, 6 runs (106 atoms): 216 to 1,196 s each on 16 vCPUs (AMD EPYC, Intel Xeon).", "levels of the glass in our DFT code, once with HSE06 and twice with dielectric-dependent PBE0, 6 runs (106 atoms): 260 to 444 s each on 16 vCPUs (AMD EPYC).", "melt and quench of the film with PET-MAD, 16 runs (139 atoms): 805 to 3,148 s each on 4 vCPUs (AMD EPYC, Intel Xeon).", "relaxation of the sheet on the film with PET-MAD and D3, 16 runs (175 atoms): 411 to 931 s each on 4 vCPUs (AMD EPYC).", "r²SCAN+rVV10 relaxation of the stack in our DFT code, 16 runs (175 atoms): 119 to 485 s each on 16 vCPUs (AMD EPYC, Intel Xeon)."]}